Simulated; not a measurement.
{"formula": "C8H6O3W", "space_group": "P2_1/c", "property": "Bader charges", "method": {"name": "r²SCAN+rVV10, with Bader's analysis of the density", "program": "our DFT code", "known_error": "In our tests on over 100 crystals, our DFT code's and VASP's mean charges of an element differed by 0.01 e in the median, and by about 0.3 e at most, in perchlorates, where our DFT code's match a calculation with all the electrons."}, "notes": ["Sites are numbered by element in the order of the structure's list, and are given only where an element's atoms differ by 0.05 e or more.", "A Bader charge is not an oxidation state: in a salt it's usually smaller, and in an alloy it also counts how the atoms share the space.", "Our own script averages the atoms' charges, and gives any maximum of the density on a bond between two like atoms of a non-metal or metalloid to those atoms.", "The values leave out spin–orbit coupling.", "The remaining notes are on the crystal's structure and ground state.", "In a crystal of molecules, the gap in r²SCAN+rVV10 was typically 35 to 45% narrower than by G₀W₀ in our tests."], "values": {"mean_charges_e": {"W": 1.61, "H": 0.06, "C": 0.21, "O": -1.21}, "charges_of_unlike_sites_e": {"H1": -0.21, "H2": 0.11, "H3": 0.14, "H4": 0.11, "H5": 0.12, "H6": 0.12, "C1": 0.84, "C2": 0.86, "C3": 0.83, "C4": -0.18, "C5": -0.16, "C6": -0.18, "C7": -0.18, "C8": -0.17}, "mean_basin_volumes_Å3": {"W": 14.1, "H": 6.7, "C": 11.1, "O": 18.9}}, "structure": {"cell": {"a": 6.703, "b": 10.831, "c": 11.747, "beta": 108.69}, "sites": [["W", "4e", 0.0402, 0.2418, 0.2009], ["H", "4e", 0.0178, 0.6586, 0.6991], ["H", "4e", 0.2412, 0.1768, 0.0095], ["H", "4e", 0.2854, 0.0868, 0.5842], ["H", "4e", 0.3375, 0.0306, 0.2053], ["H", "4e", 0.4081, 0.0872, 0.8261], ["H", "4e", 0.445, 0.1763, 0.4008], ["C", "4e", 0.0679, 0.6552, 0.1844], ["C", "4e", 0.1736, 0.6321, 0.874], ["C", "4e", 0.1715, 0.6346, 0.4107], ["C", "4e", 0.2891, 0.2079, 0.1017], ["C", "4e", 0.3136, 0.1675, 0.641], ["C", "4e", 0.3401, 0.1302, 0.2053], ["C", "4e", 0.3787, 0.1675, 0.7686], ["C", "4e", 0.3953, 0.2076, 0.3087], ["O", "4e", 0.1249, 0.6043, 0.1141], ["O", "4e", 0.2951, 0.5554, 0.915], ["O", "4e", 0.2938, 0.5702, 0.4758]], "relaxed_in": "r²SCAN+rVV10", "starting_structure": "a measured one from the Crystallography Open Database"}, "ground_state": {"method": "r²SCAN+rVV10", "program": "our DFT code", "energy_above_hull_meV_per_atom": 374, "magnetic_order": "none"}, "notes_on_the_results": {"notes": ["The remaining notes are on the crystal's structure and ground state.", "Its volume ends 5% smaller than in the measured structure from which it began. The calculation leaves out thermal and zero-point expansion."]}, "run_times": {"this_property": ["Our DFT code, r²SCAN+rVV10 single point with Bader charges (72 atoms, 48 k-points): 52 s on 16 vCPUs (AMD EPYC)."]}}